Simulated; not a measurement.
{"formula": "ScZr4Ti", "space_group": "C2/c", "property": "optical response and colour of a metal", "method": {"name": "r²SCAN", "program": "dft", "known_error": "In our tests on 21 metals, its reflectance near 633 nm missed the measured one by 4 percentage points in the median, but by 19 to 28 in copper, TiN and AuAl₂, and in an earlier test by 38 in VN."}, "notes": ["The spectrum is that of independent particles, without local fields or spin–orbit coupling. The free electrons' damping isn't calculated, but taken as 0.1 eV. The transitions between bands are smeared by 0.1 eV, and their lifetimes, which would smooth peaks and dips, are left out.", "A reflectance is a flat surface's at normal incidence, and the colour is that of its mirror reflection in daylight. They and ε are means over polarisations. The film is free-standing and has that mean ε, and the sunlight is AM1.5G. The sphere is far smaller than the wavelength, and a value for a range is a mean over photon energy.", "The lowest plasmon is taken as the first energy at which ε₁ rises through zero with an ε₂ under 2, or under 5 if that zero is sharp. The strongest peak of energy loss can lie far higher. Over 8 eV ε₁ often grazes zero, so the plasmon can be many eV wide, and another zero could have counted. Its energy hasn't been tested against measurement."], "values": {"unscreened_plasma_energy_of_free_electrons_eV": 2.29, "least_unscreened_plasma_energy_over_polarisations_eV": 1.55, "polarisation_of_plasmon_and_onset": "in the direction in which the crystal conducts best", "lowest_plasmon_eV": 15.48, "interband_onset_eV": null, "reflectance_percent": {"450 nm": 56, "550 nm": 59, "633 nm": 60, "650 nm": 60}, "permittivity_at_633_nm": {"ε1": -2.3, "ε2": 27}, "interband_ε2": {"0.5 eV": 81, "0.75 eV": 63, "1 eV": 44, "1.25 eV": 40, "1.5 eV": 32, "2 eV": 26, "3 eV": 17, "5 eV": 7.0}, "plasmonic_quality_−ε1/ε2_at_633_nm": 0.09, "colour_CIELAB": {"L*": 81, "a*": 0, "b*": 2, "C*": 2}, "sunlight_absorbed_by_an_opaque_piece_percent": 38, "daylight_through_a_10_nm_film_percent": 18, "width_of_hyperbolic_range_eV": 0.0, "absorption_of_a_small_sphere_in_water_um2_per_um3": {"400 to 700 nm": 13, "700 to 1350 nm": 4.1}, "mean_interband_ε2_from_800_to_2500_nm": 50}, "structure": {"cell": {"a": 7.641, "b": 13.059, "c": 5.833, "beta": 111.53}, "sites": [["Sc", "4e", 0, 0.0967, 0.25], ["Zr", "8f", 0.0922, 0.3082, 0.5476], ["Zr", "8f", 0.2056, 0.1079, 0.8559], ["Ti", "4e", 0, 0.5021, 0.25]], "relaxed_in": "r²SCAN", "starting_structure": "a calculated one from the Alexandria database"}, "ground_state": {"method": "r²SCAN", "program": "dft", "energy_above_hull_meV_per_atom": 97, "magnetic_order": "none"}, "notes_on_the_results": {"notes": ["The free electrons' plasma energy is 2.29 eV (3.0 at 9° from a, 2.1 nearly perpendicular to the ab plane and 1.5 along b). The plasmon is given for light polarised in the direction in which the crystal conducts best. That polarisation's ε₁ first rises through zero at 1.06 eV, but with an ε₂ of 41 that is too damped to count as a plasmon. The lowest zero that is sharp, or has little loss, is the plasmon at 15.48 eV.", "For light polarised in the direction in which the crystal conducts best, the ε₂ of the transitions between bands is already over 1 at 0.3 eV, the lowest energy that is looked at, so no onset is given. A clear window, in which it stays under 1 just above the plasmon, is looked for only where the plasmon lies under 5 eV.", "At 633 nm, by axis, ε is −4.3 + 22i perpendicular to the ab plane, −3.7 + 31i along a and 1.1 + 28i along b. Depending on the polarisation, the reflectance runs from 58 to 63%, a contrast of 5 points.", "The absorption of a small sphere of it in water has no strong, clear peak between 0.5 and 5 eV, but rises to 74 μm² per μm³ by 5 eV. The sphere's plasmon needs ε₁ near −3.5 and a small ε₂.", "From 0.3 eV, the lowest energy that is looked at, to 2.00 eV, ε₁ is negative for one polarisation and positive for another. But to count as hyperbolic it has to be larger in size than ε₂ in both, and no such range is 0.05 eV wide. Within that stretch it comes nearest at 0.76 eV, where ε is −18 + 67i at 18° from a and 11 + 53i along b."]}, "run_times": {"this_property": ["r²SCAN single point with independent-particle optics (12 atoms, 216 k-points, 108-point k-mesh for the optics, 210 bands, k·p interpolation between the k-points): 69 s on 16 vCPUs (Intel Xeon)."]}}